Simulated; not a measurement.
{"formula": "La4ScZn5", "space_group": "P4/mmm", "property": "a calculation that gave no result", "of": {"calculation": "magnetocrystalline anisotropy", "settings": {"functional": "r2SCAN", "self-consistent": false}}, "method": {"name": "magnetocrystalline anisotropy, for the crystal as relaxed in r²SCAN", "program": "dft"}, "caution": "The crystal's structure or ground state is in some doubt; see the notes after the results.", "structure": {"cell": {"a": 3.64, "c": 18.639}, "sites": [["La", "2g", 0, 0, 0.187], ["La", "2g", 0, 0, 0.3957], ["Sc", "1a", 0, 0, 0], ["Zn", "1d", 0.5, 0.5, 0.5], ["Zn", "2h", 0.5, 0.5, 0.0752], ["Zn", "2h", 0.5, 0.5, 0.2927]], "relaxed_in": "r²SCAN", "starting_structure": "a calculated one from the Alexandria database"}, "ground_state": {"method": "r²SCAN", "program": "dft", "energy_above_hull_meV_per_atom": 28, "magnetic_order": "ferromagnetic", "kind_of_order_is_decided_in_this_method": false}, "notes_on_the_results": {"notes": ["The anisotropy is not settled, since the spins' response to spin–orbit coupling could not be solved.", "The remaining notes are on the crystal's structure and ground state.", "The magnetic order is undecided, since the lowest states are too close to rank with confidence. DFT often gives a metal weak moments that the real one lacks, so this one's may not be real."]}, "run_times": {"this_calculation": ["r²SCAN single point with force-theorem magnetic anisotropy, stopped by an error (10 atoms, 162 k-points, spin-polarised): 91 s on 16 vCPUs (AMD EPYC)."]}}